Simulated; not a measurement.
{"fragment": "AlHF2", "formula": "AlHF2", "face": "Ir(111)", "about": "Part of a network of reactions for the thermal atomic layer deposition of Ir on itself. The slab was cut from the crystal at rev-vdW-DF2's lattice (a = 3.859 Å), and is 11.1 Å thick, with its lowest 67% of atoms held. In rev-vdW-DF2's tests of this slab with Cl, CO and an adatom, a finer k-mesh than the energies' moved an energy of adsorption by up to 0.02 eV (1.0%), a wider cell (where the site was the same) by 0.05 eV (2.3%), and more held layers by 0.06 eV (2.9%), where the percentages are of those energies' mean size.", "method": "Plane-wave PAW DFT. rev-vdW-DF2 made the structures and vibrations, from starts that learned potentials proposed, and r²SCAN+rVV10, optB88-vdW and RPBE are single points on those structures. optB88-vdW is close kin to rev-vdW-DF2, so their agreement shows little, and RPBE has no dispersion, so it binds large fragments too weakly. A star marks what is adsorbed. Each fragment is alone in its cell on a clean face, where a film that grows is crowded and rough. Energies are electronic, with no zero-point energy unless they say so. The slab is Ir96, with its lowest 64 atoms held, in a cell of 1.03 nm² by 27.5 Å, with a dipole correction. Its k-mesh is 2×2 shifted for structures and 3×3 shifted for energies, which are extrapolated from a Gaussian smearing of 0.2 eV. Each energy had a search for lower electronic states. rev-vdW-DF2's also tested for a magnet, and the other methods have spin only where it found one. Free molecules and solids were relaxed in rev-vdW-DF2 too, in cells and meshes of their own, and each method has one cutoff for them and the slab. Atoms count as bonded within 1.22 times the sum of their covalent radii plus 0.1 Å, and hollows of different stacking aren't told apart. Wavenumbers are with the slab held still, so by the reduced mass the stretch of a bond to one of its atoms is too low, by up to about half where that atom is much the lighter.", "search": "The learned potential PET-MAD relaxed 112 starts, which were made by docking it at random sites. It then tried 64 changes to the lowest. Another learned potential relaxed 144 more starts. DFT relaxed 4 of the proposed structures.", "known_errors": ["Against 9 binding energies of H, O and small molecules on Ru, Rh and Ir, derived from measurements, the mean absolute error was 0.33 eV (29% of the mean size) in rev-vdW-DF2, 0.49 (43%) in r²SCAN+rVV10, 0.33 (29%) in optB88-vdW and 0.29 (25%) in RPBE. In rev-vdW-DF2, all of them were too strong. RPBE's error is mostly that of NH₃ and two alkanes, which it binds too weakly or not at all. In rev-vdW-DF2, 7 differences between them of over 0.2 eV (0.61 on average) were 25% off, and 100% had the right sign. So rev-vdW-DF2 missed our pass mark (0.2 eV and 25%, with differences under 50% off and 85% right in sign). Trends between faces are barely tested. No measured case had a halogen, a precursor or a large ligand, or was on Mo or a compound.", "In all 26 whole reactions that were checked against tabulated enthalpies (of metal halides, carbonyls and RuO₄), all four methods put the way from the gaseous precursor to the film too far uphill, by a mean 1.6 to 1.9 eV a molecule (47% to 57% of the mean size). Their spread doesn't show this error, and how it's shared among the steps is unknown.", "A random 75 early fragments were searched again, about three times as hard and from another seed. In rev-vdW-DF2 that found a state over 0.1 eV lower (3% of a mean formation energy) in 6 of them, by at most 0.8 eV. The larger ones among them had had about 50 to 65 starts on PET-MAD, where later ones have 112."], "first_starts_that_became_something_else_on_PET-MAD": {"AlF2* + H*": 108}, "adsorption_energy_eV": {"reaction": "AlHF2(g) → AlHF2*", "rev-vdW-DF2": -2.58, "r²SCAN+rVV10": -3.12, "optB88-vdW": -2.52, "RPBE": -1.95, "range": "1.17 eV, 46% of their mean size (0.60 eV without RPBE)", "signs": "agree"}, "formation_energy_eV": {"reaction": "Al(solid) + 2 HF(g) → AlHF2* + 0.5 H2(g)", "rev-vdW-DF2": -4.79, "r²SCAN+rVV10": -5.29, "optB88-vdW": -5.02, "RPBE": -4.03, "range": "1.26 eV, 26% of their mean size (0.50 eV without RPBE)", "signs": "agree"}, "desorption": {"about": "Whole, by detailed balance with an ideal gas, assuming that every collision sticks with no barrier, on 15 sites a nm². It may react sooner. The adsorbate's atoms vibrate harmonically on a rigid slab, with imaginary modes and those under 50 cm⁻¹ raised to that, which understates the entropy of what is loosely bound.", "°C": [200, 300, 400], "rev-vdW-DF2_zero_point_change_on_adsorbing_eV": 0.04, "free_energy_of_adsorption_at_10_Pa_eV": {"rev-vdW-DF2": [-1.32, -1.07, -0.83], "r²SCAN+rVV10": [-1.86, -1.61, -1.37], "optB88-vdW": [-1.26, -1.02, -0.77], "RPBE": [-0.69, -0.44, -0.2]}, "log10_rate_constant_per_s": {"rev-vdW-DF2": [-10.0, -5.4, -2.3], "r²SCAN+rVV10": [-15.8, -10.2, -6.3], "optB88-vdW": [-9.5, -5.0, -1.9], "RPBE": [-3.4, 0.1, 2.4], "range": [12.4, 10.3, 8.7], "range_without_RPBE": [6.3, 5.2, 4.4]}}, "in_rev-vdW-DF2": {"bonded": "Al to 3 Ir; H to 1 Ir", "bonds_to_the_slab_Å": {"Al1–Ir(s)": [2.5, 2.57, 2.92], "H4–Ir(s)": [1.62]}, "own_bonds_Å": {"Al1–F2": 1.72, "Al1–F3": 1.66}, "bader_charge_e": 0.51, "bader_charges_e": {"Al1": 2.38, "F2": -0.83, "F3": -0.86, "H4": -0.18}, "work_function_eV": {"clean": 5.75, "with_it": 6.27}, "d_band_centre_of_the_bonded_atoms_when_clean_eV": -2.13, "largest_move_of_a_slab_atom_Å": 0.15, "wavenumbers_cm-1": "56 82 112 127 172 204 305 391 650 663 831 2018", "poses_and_their_eV_above_it_on_the_structures_mesh": [["Al to 3 Ir; H to 1 Ir", 0.0], ["Al to 3 Ir; F to 1 Ir (×2)", 1.48]], "structure_Å": "Al1 0.00 0.00 2.14; F2 1.51 -0.75 2.46; F3 -0.87 0.38 3.50; H4 0.56 1.93 1.71; Ir(s) -1.00 -0.88 0.03; Ir(s) 1.81 -0.88 0.02; Ir(s) 0.41 1.56 0.14"}, "notes_on_the_results": {"doubts": ["It is 1.48 eV higher in rev-vdW-DF2 in the lowest pose found with no bond past the usual limit."]}, "run_times": ["a search for a fragment's poses with the learned potential PET-MAD (100 atoms): 545 s on 16 vCPUs (AMD EPYC).", "relaxations with a learned potential, and not DFT (100 atoms): 25 s on one shared H100.", "rev-vdW-DF2 relaxation of a slab, 5 runs (96 to 100 atoms): 58 to 296 s each on 16 vCPUs (AMD EPYC, Intel Xeon).", "rev-vdW-DF2 single point on a slab, with a search for lower electronic states, 3 runs (96 to 100 atoms): 30 to 526 s each on 16 vCPUs (AMD EPYC).", "r²SCAN+rVV10 single point on a slab, with a search for lower electronic states, 2 runs (96 to 100 atoms): 206 to 383 s each on 16 vCPUs (AMD EPYC, Intel Xeon).", "optB88-vdW single point on a slab, with a search for lower electronic states, 2 runs (96 to 100 atoms): 52 to 90 s each on 16 vCPUs (AMD EPYC).", "RPBE single point on a slab, with a search for lower electronic states, 2 runs (96 to 100 atoms): 39 to 70 s each on 16 vCPUs (AMD EPYC).", "rev-vdW-DF2 force constants of an adsorbate by finite differences in the DFT code (100 atoms): 723 s on 16 vCPUs (AMD EPYC)."]}